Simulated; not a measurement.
{"material": "I4/mmm TiGa₃(112) on P4₂/mnm MoO₂(100)", "family": "joints between two conductors", "design": {"substrate": "MoO2 P4_2/mnm", "film": "TiGa3", "fit": 1}, "method": "One abrupt interface between two stoichiometric slabs in vacuum, at 0 K, with the film strained to the substrate. Indices are on the axes of each space group's standard setting. Each crystal was relaxed beforehand in r²SCAN+rVV10 in VASP. The learned potential PET-MAD ranked its faces and endings, and with D3 chose the arrangement, and but for magnetic metals and some other magnets set the film's thinning and inner displacements and each slab's far face, which DFT holds as they are. r²SCAN+rVV10 in our DFT code (PAW, 480 eV, dipole correction) relaxed up to 6 Å on each side of the interface, and the same atoms of each slab alone, for up to three pairs of endings. The values are those of the pair with the highest work of separation less the cost of its two cuts, which is the potential's less what the bare slabs gain in DFT.", "check_against_measurements": {"summary": "The works were compared with published values for 30 pairs. The 6 pairs of solid elements, whose values rest on estimated surface energies, were 0.27 J/m² off (root mean square), but the 24 of a metal on a carbide, nitride or boride, mostly measured as liquid drops and then raised by 28% (the median by which the solid metals' calculated surface energies exceed their liquids' measured surface tensions), were 1.3 J/m² too high on average, and their differences hardly beat predicting none (1.15 against 1.26 J/m²). The work functions of 41 faces, nearly all of elements, were 0.31 eV off, and 0.11 eV too low on average. Works between other compounds, and the distance, are unchecked. About a fifth of the library was added after this comparison: most of its magnets, ordered alloys and semimetals, every crystal of over 24 atoms, and those with Pr, Nd or a noble gas.", "properties": {"work of separation": {"bar": "missed, with an error in a change of 1.18 J/m², against a bar of 0.45 and 1.44 for predicting no change", "least_change_taken_as_resolved": "1.45 J/m²"}, "contact potential": {"bar": "missed, with an error in a change of 0.41 eV, against a bar of 0.30 and 0.82 for predicting no change", "least_change_taken_as_resolved": "0.45 eV"}}}, "warnings": ["MoO₂ is taken to have no magnetic order, and so has no spin here, whether or not r²SCAN would give it a moment.", "Nothing tests how far the two crystals would react in time, or whether this interface could be grown. Other faces, endings or oxygen contents can give very different values."], "substrate": {"formula": "MoO2", "space_group": "P4_2/mnm", "lattice_lengths_A": [4.912, 4.912, 2.706], "face": "(100)", "cells_in_the_ending": 1, "outer_planes_before_relaxing": "O, Mo at 1.1 Å, O at 2.1 Å, O at 2.5 Å", "on_the_relaxed_bare_face": "each element's outermost atom lies at a depth of 0.0 Å for O and 1.3 Å for Mo", "bare_work_function_eV": 6.28}, "film": {"formula": "TiGa3", "space_group": "I4/mmm", "lattice_lengths_A": [3.751, 3.751, 8.709], "face": "(112)", "cells_in_the_ending": 1, "outer_planes_before_relaxing": "TiGa₃, TiGa₃ at 2.3 Å", "on_the_relaxed_bare_face": "each element's outermost atom lies at a depth of 0.0 Å for Ga and 0.3 Å for Ti", "note": "The lattice lengths are the unstrained crystal's, and the bare levels the strained film's.", "bare_work_function_eV": 4.18}, "fit": "1 cell of TiGa₃(112) on 2 of MoO₂(100), with [11-1] along [010], in 26.6 Å² and 54 atoms; the film is strained by +2.0% and −3.7% in the plane and +0.8% along its normal", "values": {"work_of_separation_J_per_m2": 1.9, "shortest_distance_across_A": 1.83, "contact_potential_eV": -2.11}, "standard_errors": {}, "definitions": {"work_of_separation_J_per_m2": "The energy to part the interface into two relaxed slabs, with the film still strained.", "shortest_distance_across_A": "The shortest distance between an atom of the substrate and one of the film.", "contact_potential_eV": "The film's work function less the substrate's, on the bare faces that join."}, "search": ["the learned potential PET-MAD, with D3's dispersion, relaxed 32 placings, and has a work of separation of 1.56 J/m² for this one", "MoO₂ ends, before relaxing and in one cell of its face, in O, Mo at 1.1 Å, O at 2.1 Å, O at 2.5 Å", "TiGa₃ ends, before relaxing and in one cell of its face, in TiGa₃, TiGa₃ at 2.3 Å"], "other_endings": [], "bonding": "shortest distance across 1.83 Å (Ti–O, the film's atom first); contacts within 1.17 times their covalent radii and 0.7 Å of both atoms' shortest: Ti–O 3.8 per nm² at 1.83 Å, Ga–O 3.8 per nm² at 1.90 Å, Ga–Mo 7.5 per nm² at 2.87–2.97 Å", "structure": {"cell_A": [[0.0, 4.912, 0.0], [-5.411, 0.0, 0.0], [0.0, 0.0, 38.4]], "symbols": "O Mo O O Mo O O Mo O O Mo O O Mo O O Mo O O Mo O O Mo O O Mo O O Mo O Ti Ga Ga Ga Ti Ga Ga Ga Ti Ga Ga Ga Ti Ga Ga Ga Ti Ga Ga Ga Ti Ga Ga Ga", "substrate_atoms": 30, "positions_from_the_learned_potential_A": [[-1.36, 0.17, 6.56], [-2.71, 0.02, 7.9], [-1.35, 3.78, 8.77], [-2.71, 1.4, 9.14], [-1.35, 2.44, 10.31], [-2.71, 3.53, 11.32], [-1.35, 1.07, 11.64], [-2.71, 0.0, 12.73], [-1.37, 3.8, 13.75], [-2.69, 1.31, 14.12], [-1.48, 2.45, 15.2], [-2.73, 3.66, 16.18], [-1.4, 1.12, 16.77], [-2.9, 0.01, 17.66], [-1.38, 3.85, 18.4], [-4.06, 0.17, 6.56], [-0.0, 0.02, 7.9], [-4.06, 3.78, 8.77], [-5.41, 1.4, 9.14], [-4.06, 2.44, 10.31], [-0.0, 3.53, 11.32], [-4.06, 1.07, 11.64], [0.0, 0.0, 12.73], [-4.05, 3.81, 13.72], [-0.02, 1.4, 14.19], [-3.93, 2.48, 15.13], [-5.39, 3.56, 16.08], [-4.09, 1.21, 16.63], [-5.33, 4.85, 17.52], [-4.12, 3.5, 18.46], [-1.37, 0.53, 31.56], [-4.08, 0.74, 31.84], [-2.66, 3.04, 31.71], [-0.08, 3.05, 31.73], [-4.08, 4.13, 29.47], [-1.37, 4.06, 29.39], [-5.41, 1.66, 29.44], [-2.74, 1.66, 29.43], [-1.38, 2.76, 27.15], [-4.08, 2.75, 27.15], [-2.71, 0.3, 27.15], [-0.03, 0.3, 27.15], [-4.08, 1.39, 24.89], [-1.37, 1.39, 24.87], [-0.0, 3.85, 24.87], [-2.74, 3.85, 24.87], [-1.37, 0.01, 22.57], [-4.08, 0.18, 22.56], [-2.71, 2.51, 22.62], [-0.03, 2.5, 22.62], [-4.09, 3.7, 20.29], [-1.38, 3.36, 20.24], [-0.01, 1.13, 20.26], [-2.72, 1.11, 20.29]], "relaxed_positions_A": [[-1.36, 0.17, 6.56], [-2.71, 0.02, 7.9], [-1.35, 3.78, 8.77], [-2.71, 1.4, 9.14], [-1.35, 2.44, 10.31], [-2.71, 3.53, 11.32], [-1.35, 1.07, 11.64], [-2.71, 0.0, 12.73], [-1.37, 3.81, 13.75], [-2.7, 1.32, 14.12], [-1.48, 2.45, 15.22], [-2.73, 3.7, 16.15], [-1.41, 1.14, 16.74], [-2.92, 0.01, 17.64], [-1.39, 3.82, 18.34], [-4.06, 0.17, 6.56], [-0.0, 0.02, 7.9], [-4.06, 3.78, 8.77], [-5.41, 1.4, 9.14], [-4.06, 2.44, 10.31], [-0.0, 3.53, 11.32], [-4.06, 1.07, 11.64], [0.0, 0.0, 12.73], [-4.05, 3.81, 13.72], [-0.01, 1.41, 14.19], [-3.94, 2.5, 15.14], [-5.4, 3.57, 16.07], [-4.09, 1.23, 16.64], [-5.32, 4.86, 17.53], [-4.12, 3.48, 18.44], [-1.37, 0.38, 31.58], [-4.07, 0.59, 31.86], [-2.66, 2.9, 31.73], [-0.08, 2.9, 31.74], [-4.07, 3.99, 29.49], [-1.37, 3.91, 29.4], [-5.41, 1.51, 29.45], [-2.74, 1.51, 29.45], [-1.37, 2.61, 27.16], [-4.08, 2.61, 27.17], [-2.71, 0.16, 27.16], [-0.03, 0.16, 27.16], [-4.08, 1.28, 24.89], [-1.37, 1.27, 24.86], [-0.0, 3.74, 24.88], [-2.74, 3.74, 24.88], [-1.37, -0.09, 22.53], [-4.08, 0.03, 22.55], [-2.71, 2.4, 22.61], [-0.03, 2.4, 22.6], [-4.09, 3.59, 20.26], [-1.38, 3.32, 20.17], [-0.02, 1.06, 20.28], [-2.73, 1.06, 20.3]], "largest_force_eV_per_A": 0.038}, "run_times": ["structure search with the learned potential PET-MAD and D3 (54 atoms): 153 s on 16 vCPUs (AMD EPYC).", "r²SCAN+rVV10 relaxation of a slab in our DFT code, 3 runs (24 to 54 atoms): 40 to 276 s each on 16 vCPUs (AMD EPYC, Intel Xeon).", "r²SCAN+rVV10 single point of a slab in our DFT code, 3 runs (24 to 54 atoms): 20 to 123 s each on 16 vCPUs (AMD EPYC, Intel Xeon)."]}